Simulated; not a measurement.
{"formula": "Ba2Au2Bi3", "space_group": "C2/m", "property": "Bader charges", "method": {"name": "r²SCAN+rVV10, with Bader's analysis of the density", "program": "our DFT code", "known_error": "In our tests on over 100 crystals, our DFT code's and VASP's mean charges of an element differed by 0.01 e in the median, and by about 0.3 e at most, in perchlorates, where our DFT code's match a calculation with all the electrons."}, "notes": ["Sites are numbered by element in the order of the structure's list, and are given only where an element's atoms differ by 0.05 e or more.", "A Bader charge is not an oxidation state: in a salt it's usually smaller, and in an alloy it also counts how the atoms share the space.", "Our own script averages the atoms' charges, and gives any maximum of the density on a bond between two like atoms of a non-metal or metalloid to those atoms.", "Electrons between the atoms, as in an electride, count as an atom's unless the density has a maximum there.", "The values leave out spin–orbit coupling."], "values": {"mean_charges_e": {"Ba": 1.25, "Au": -0.9, "Bi": -0.24}, "charges_of_unlike_sites_e": {"Bi1": -0.28, "Bi2": -0.22}, "mean_basin_volumes_Å3": {"Ba": 27.7, "Au": 29.5, "Bi": 33.1}}, "structure": {"cell": {"a": 11.804, "b": 4.795, "c": 8.078, "beta": 110.84}, "sites": [["Ba", "4i", 0.3544, 0, 0.2036], ["Au", "4i", 0.3447, 0, 0.7596], ["Bi", "2a", 0, 0, 0], ["Bi", "4i", 0.1138, 0, 0.4477]], "relaxed_in": "r²SCAN+rVV10", "starting_structure": "a calculated one from the Alexandria database"}, "ground_state": {"method": "r²SCAN+rVV10", "program": "our DFT code", "energy_above_hull_meV_per_atom": 127, "magnetic_order": "none"}, "run_times": {"this_property": ["Our DFT code, r²SCAN+rVV10 single point with Bader charges (7 atoms, 450 k-points): 9 s on 16 vCPUs (AMD EPYC)."]}}